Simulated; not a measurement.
{"formula": "C8H19NO8", "space_group": "P-1", "property": "electric field gradients and quadrupole couplings", "method": {"name": "r²SCAN+rVV10", "program": "dft", "known_error": "In our tests on 74 crystals, 83 quadrupole couplings of various elements lay typically 10% from the measured ones, and within 25% four times in five, though small ones can be far off."}, "notes": ["The gradients are for atoms at rest. Vzz is the tensor's principal value of largest size. A coupling is the size of eQVzz/h, for the isotope's tabulated quadrupole moment Q (Stone, IAEA, INDC(NDS)-0833, 2021). A site's number counts its element's sites in the structure's order.", "Our tests had no ²H, and no ¹⁴N in a molecule. Where water or a CH₃, NH₃ or NH₄ group turns, a measured coupling is an average, and can be far smaller.", "The remaining notes are on the crystal's structure and ground state.", "In a crystal of molecules, the gap in r²SCAN+rVV10 was typically 35 to 45% narrower than by G₀W₀ in our tests."], "caution": "Some of these results are doubtful; see the notes after them.", "structure": {"cell": {"a": 7.238, "b": 7.183, "c": 11.316, "alpha": 106.04, "beta": 100.61, "gamma": 93.93}, "sites": [["C", "2i", 0.0321, 0.0999, 0.3868], ["C", "2i", 0.0602, 0.5222, 0.8437], ["C", "2i", 0.2412, 0.0838, 0.3868], ["C", "2i", 0.2461, 0.6283, 0.9306], ["C", "2i", 0.2582, 0.977, 0.2527], ["C", "2i", 0.3134, 0.512, 0.7268], ["C", "2i", 0.3955, 0.5318, 0.8636], ["C", "2i", 0.4641, 0.9833, 0.2425], ["H", "2i", 0.0237, 0.386, 0.8637], ["H", "2i", 0.0582, 0.3923, 0.1553], ["H", "2i", 0.033, 0.5442, 0.6586], ["H", "2i", 0.06, 0.3202, 0.671], ["H", "2i", 0.0795, 0.0705, 0.9092], ["H", "2i", 0.2019, 0.6788, 0.4929], ["H", "2i", 0.2058, 0.8222, 0.2346], ["H", "2i", 0.2134, 0.0771, 0.1007], ["H", "2i", 0.2566, 0.6106, 0.0241], ["H", "2i", 0.2592, 0.7838, 0.9391], ["H", "2i", 0.2968, 0.0839, 0.9177], ["H", "2i", 0.2882, 0.3748, 0.4208], ["H", "2i", 0.2903, -0.0067, 0.4465], ["H", "2i", 0.2847, 0.051, 0.6678], ["H", "2i", 0.337, 0.65, 0.7063], ["H", "2i", 0.361, 0.3972, 0.6584], ["H", "2i", 0.4086, 0.6785, 0.4738], ["H", "2i", 0.407, 0.3878, 0.8772], ["H", "2i", 0.4652, 0.3817, 0.1043], ["O", "2i", 0.0182, 0.7344, 0.5774], ["O", "2i", 0.0778, 0.06, 0.6519], ["O", "2i", 0.1498, 0.0583, 0.1677], ["O", "2i", 0.2008, 0.1415, 0.9614], ["O", "2i", 0.2773, 0.6281, 0.4303], ["O", "2i", 0.3562, 0.2651, 0.4331], ["O", "2i", 0.4283, 0.0606, 0.6655], ["O", "2i", 0.4833, 0.9777, 0.8456], ["N", "2i", 0.1026, 0.4673, 0.7134]], "relaxed_in": "r²SCAN+rVV10", "starting_structure": "a measured one from the Crystallography Open Database"}, "values": {"sites": {"C1": {"Vzz_1e21_V_per_m2": 4.09, "asymmetry": 0.39}, "C2": {"Vzz_1e21_V_per_m2": 4.03, "asymmetry": 0.17}, "C3": {"Vzz_1e21_V_per_m2": 3.36, "asymmetry": 0.5}, "C4": {"Vzz_1e21_V_per_m2": 0.98, "asymmetry": 0.89}, "C5": {"Vzz_1e21_V_per_m2": 3.12, "asymmetry": 0.28}, "C6": {"Vzz_1e21_V_per_m2": 4.13, "asymmetry": 0.19}, "C7": {"Vzz_1e21_V_per_m2": 0.96, "asymmetry": 0.86}, "C8": {"Vzz_1e21_V_per_m2": 3.95, "asymmetry": 0.73}, "H1": {"Vzz_1e21_V_per_m2": 2.72, "asymmetry": 0.07, "isotope": "2H", "quadrupole_coupling_size_MHz": 0.188, "highest_NQR_line_MHz": 0.144}, "H2": {"Vzz_1e21_V_per_m2": 2.7, "asymmetry": 0.06, "isotope": "2H", "quadrupole_coupling_size_MHz": 0.187, "highest_NQR_line_MHz": 0.143}, "H3": {"Vzz_1e21_V_per_m2": 2.8, "asymmetry": 0.03, "isotope": "2H", "quadrupole_coupling_size_MHz": 0.193, "highest_NQR_line_MHz": 0.146}, "H4": {"Vzz_1e21_V_per_m2": 2.7, "asymmetry": 0.03, "isotope": "2H", "quadrupole_coupling_size_MHz": 0.187, "highest_NQR_line_MHz": 0.142}, "H5": {"Vzz_1e21_V_per_m2": 3.44, "asymmetry": 0.11, "isotope": "2H", "quadrupole_coupling_size_MHz": 0.238, "highest_NQR_line_MHz": 0.185}, "H6": {"Vzz_1e21_V_per_m2": 3.47, "asymmetry": 0.12, "isotope": "2H", "quadrupole_coupling_size_MHz": 0.24, "highest_NQR_line_MHz": 0.187}, "H7": {"Vzz_1e21_V_per_m2": 2.58, "asymmetry": 0.05, "isotope": "2H", "quadrupole_coupling_size_MHz": 0.178, "highest_NQR_line_MHz": 0.136}, "H8": {"Vzz_1e21_V_per_m2": 3.04, "asymmetry": 0.13, "isotope": "2H", "quadrupole_coupling_size_MHz": 0.21, "highest_NQR_line_MHz": 0.164}, "H9": {"Vzz_1e21_V_per_m2": 2.82, "asymmetry": 0.02, "isotope": "2H", "quadrupole_coupling_size_MHz": 0.195, "highest_NQR_line_MHz": 0.147}, "H10": {"Vzz_1e21_V_per_m2": 2.75, "asymmetry": 0.01, "isotope": "2H", "quadrupole_coupling_size_MHz": 0.19, "highest_NQR_line_MHz": 0.143}, "H11": {"Vzz_1e21_V_per_m2": 3.64, "asymmetry": 0.1, "isotope": "2H", "quadrupole_coupling_size_MHz": 0.251, "highest_NQR_line_MHz": 0.195}, "H12": {"Vzz_1e21_V_per_m2": 3.24, "asymmetry": 0.16, "isotope": "2H", "quadrupole_coupling_size_MHz": 0.224, "highest_NQR_line_MHz": 0.177}, "H13": {"Vzz_1e21_V_per_m2": 2.62, "asymmetry": 0.05, "isotope": "2H", "quadrupole_coupling_size_MHz": 0.181, "highest_NQR_line_MHz": 0.138}, "H14": {"Vzz_1e21_V_per_m2": 1.61, "asymmetry": 0.11, "isotope": "2H", "quadrupole_coupling_size_MHz": 0.111, "highest_NQR_line_MHz": 0.087}, "H15": {"Vzz_1e21_V_per_m2": 2.74, "asymmetry": 0.07, "isotope": "2H", "quadrupole_coupling_size_MHz": 0.189, "highest_NQR_line_MHz": 0.145}, "H16": {"Vzz_1e21_V_per_m2": 2.7, "asymmetry": 0.07, "isotope": "2H", "quadrupole_coupling_size_MHz": 0.187, "highest_NQR_line_MHz": 0.144}, "H17": {"Vzz_1e21_V_per_m2": 3.5, "asymmetry": 0.11, "isotope": "2H", "quadrupole_coupling_size_MHz": 0.242, "highest_NQR_line_MHz": 0.188}, "H18": {"Vzz_1e21_V_per_m2": 2.74, "asymmetry": 0.02, "isotope": "2H", "quadrupole_coupling_size_MHz": 0.189, "highest_NQR_line_MHz": 0.143}, "H19": {"Vzz_1e21_V_per_m2": 2.74, "asymmetry": 0.01, "isotope": "2H", "quadrupole_coupling_size_MHz": 0.189, "highest_NQR_line_MHz": 0.142}, "O1": {"Vzz_1e21_V_per_m2": -13.2, "asymmetry": 0.43, "isotope": "17O", "quadrupole_coupling_size_MHz": 8.16, "highest_NQR_line_MHz": 2.37}, "O2": {"Vzz_1e21_V_per_m2": -10.4, "asymmetry": 0.98, "isotope": "17O", "quadrupole_coupling_size_MHz": 6.44, "highest_NQR_line_MHz": 1.71}, "O3": {"Vzz_1e21_V_per_m2": 16.1, "asymmetry": 0.9, "isotope": "17O", "quadrupole_coupling_size_MHz": 9.97, "highest_NQR_line_MHz": 2.68}, "O4": {"Vzz_1e21_V_per_m2": -12.9, "asymmetry": 0.87, "isotope": "17O", "quadrupole_coupling_size_MHz": 7.97, "highest_NQR_line_MHz": 2.15}, "O5": {"Vzz_1e21_V_per_m2": -12.8, "asymmetry": 0.84, "isotope": "17O", "quadrupole_coupling_size_MHz": 7.95, "highest_NQR_line_MHz": 2.16}, "O6": {"Vzz_1e21_V_per_m2": 16.1, "asymmetry": 0.99, "isotope": "17O", "quadrupole_coupling_size_MHz": 9.98, "highest_NQR_line_MHz": 2.64}, "O7": {"Vzz_1e21_V_per_m2": 12.3, "asymmetry": 0.12, "isotope": "17O", "quadrupole_coupling_size_MHz": 7.62, "highest_NQR_line_MHz": 2.28}, "O8": {"Vzz_1e21_V_per_m2": -13.8, "asymmetry": 0.16, "isotope": "17O", "quadrupole_coupling_size_MHz": 8.57, "highest_NQR_line_MHz": 2.56}, "N": {"Vzz_1e21_V_per_m2": 2.54, "asymmetry": 0.78, "Vzz_axis": "at 87° to the line to its nearest atom, an H", "isotope": "14N", "quadrupole_coupling_size_MHz": 1.25, "highest_NQR_line_MHz": 1.18}}}, "ground_state": {"method": "r²SCAN+rVV10", "program": "dft", "energy_above_hull_meV_per_atom": 118, "magnetic_order": "none"}, "notes_on_the_results": {"notes": ["By Löwdin's projections, N's p orbital along the axis of Vzz holds 1.22 electrons, and the two across it 1.37 each on average. These counts move charge from anions to cations, so they compare only between sites with like neighbours, and to about 0.03 electron. In our tests an imbalance of under 0.2 electron followed the gradient poorly.", "Where the asymmetry is near 1, Vzz's sign and axis say little."]}, "run_times": {"this_property": ["r²SCAN+rVV10 single point with electric field gradients (72 atoms, 90 k-points): 26 s on 16 vCPUs (AMD EPYC).", "r²SCAN+rVV10 single point (72 atoms, 90 k-points): 46 s on 16 vCPUs (AMD EPYC).", "Together these used 19 vCPU-minutes."]}}